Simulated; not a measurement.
{"formula": "CdZn4Se4S", "space_group": "Imm2", "property": "point defect", "of": {"defect": "Se vacancy", "site": ["Se", "4d", 0, 0.3016, 0.2743]}, "method": {"name": "HSE06 supercell at one k-point, with the atoms held where r²SCAN left them after a search in PBEsol, and corrected for its size", "program": "VASP 6.6.1, with our DFT code for the band gap and the permittivities, and pydefect 0.10.1 for the correction", "known_error": "Seven anion vacancies' levels were 0.5 eV from measured ones on average."}, "notes": ["The remaining notes are on the crystal's structure and ground state.", "The gap in r²SCAN is typically 20 to 30% too narrow, by our tests."], "caution": "Some of these results are doubtful; see the notes after them.", "values": {"host_band_gap_eV": 2.3, "stable_charges": [2, 0], "further_charges_may_be_stable": true, "transition_levels": [{"charges": "+2/0", "above_valence_band_eV": 1.54, "below_conduction_band_eV": 0.76}]}, "structure": {"cell": {"a": 4.03, "b": 20.11, "c": 5.722}, "sites": [["Cd", "2a", 0, 0, 0], ["Zn", "4d", 0, 0.203, 0.0213], ["Zn", "4d", 0, 0.4007, 0.0198], ["Se", "4d", 0, 0.105, 0.2758], ["Se", "4d", 0, 0.3016, 0.2743], ["S", "2b", 0, 0.5, 0.2309]], "relaxed_in": "r²SCAN", "starting_structure": "a calculated one from the Materials Project"}, "ground_state": {"method": "r²SCAN", "program": "our DFT code", "energy_above_hull_meV_per_atom": 13, "magnetic_order": "none"}, "notes_on_the_results": {"notes": ["Charges from +2 to 0 were calculated, in a supercell of 50 atoms whose images lie 9.9 Å apart. There, at one mean-value k-point, away from Γ, VASP relaxed eight defect structures with PBEsol, and then, with r²SCAN, the best at each charge that the defect held. A relaxation stops, often at its first step in the second functional, once it is predicted to gain under 4 meV more in the first or 8 meV in the second, and that gain is counted. One that runs out of steps may have up to 50 meV left. The size correction (after Kumagai and Oba) uses a static permittivity of 9.5. Of two sites it is on the one that is lowest at a charge of +2, by 0.02 eV in PBEsol. Its other charges were started only there, and on another site its levels may differ.", "VASP then ran HSE06 on three of the defect's structures and on the perfect cell, with the atoms held. Those are the states that were stable in r²SCAN or might become so, and the hybrid hasn't tested any other charge. The valence-band top is the perfect cell's highest level, moved by r²SCAN's step from its k-point to the true top, and the gap of 2.3 eV is HSE06's by our DFT code.", "As the Fermi level rises through the gap, the defect's charge seems to go from +2 to 0. (+2/0) lies 1.54 eV above the valence-band top and 0.76 eV below the conduction-band bottom. It takes more than one electron at once (negative U), and there the charge +1 lies 0.44 eV higher. No negative state was found to be stable in the gap.", "Counting from the valence-band top, the study from r²SCAN's energies, in the same gap, has (+2/0) at 1.46 eV.", "At a charge of +2, its 4 nearest Zn (at first 2.46 Å away) move about 0.6 Å outwards. At a charge of 0, its 4 nearest Zn (at first 2.46 Å away) move by up to 0.5 Å outwards and 0.7 Å inwards.", "No run was made at a negative charge, since the search stops where PBEsol shows no level of the defect's own for more electrons, so such a state isn't ruled out.", "The study in r²SCAN has these doubts, which the hybrid hasn't tested. With the Fermi level at the conduction-band bottom, S on Se's site and a distant vacancy of S together cost 1.1 eV less, so there this vacancy may turn into such a pair. A separate search, for the crystal's doping limits, found this defect lower, with a formation energy at the valence-band top of 4.41 eV at a charge of −1 and 6.69 eV at −2, though perhaps on another site. So a stable charge or a level may be missing or wrong here."]}, "run_times": {"this_property": ["Our DFT code, r²SCAN single point (10 atoms, 40 k-points): 6 s on 4 vCPUs (AMD EPYC 9R45).", "Our DFT code, HSE06 single point (10 atoms, 48 k-points): 54 s on 16 vCPUs (Intel Xeon).", "Our DFT code, r²SCAN single point with band energies (10 atoms, 100 k-points, bands at 4 k-points): 33 s on 4 vCPUs (Intel Xeon Platinum 8259CL).", "Our DFT code, r²SCAN DFPT Γ-point phonons, permittivity and Born charges with their ground state (10 atoms, 60 k-points, 405-point k-mesh for the density and further k-points of its own for the field's response): 6.5 min on 4 vCPUs (Intel Xeon 6975P-C).", "pydefect, finite-size charge corrections, 9 runs: 2 to 3 s each on 4 vCPUs (AMD EPYC), summing to 22 s.", "Its runs, timed or not, include those on the perfect crystal, and the semilocal search for the defect's structures."]}}